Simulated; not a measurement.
{"formula": "Cs2CuAuI6", "space_group": "I4/mmm", "property": "refractive index and optical absorption", "method": {"name": "r²SCAN+rVV10 by independent particles, moved to HSE06's gap, without excitons, local fields, phonons or spin–orbit coupling", "program": "dft", "known_error": "In our tests on 54 crystals with direct gaps over 1.2 eV, it missed the refractive index measured below the gap by 3% on average, while Abbe numbers were about a quarter too high, and absorption near the edge was often only half the measured."}, "notes": ["If p, d or f levels of Au and I form a band edge, spin–orbit coupling mixes them, which can shrink the spread between polarisations.", "If this gap lies between the filled and the empty d levels of Au and Cu, HSE06 may overstate it, since in pyrite it sets such levels over 1 eV farther apart than GW does (Zhang and Jiang, 2021, Front. Chem. 9, 747972). The onsets would then be too high, and the index too low.", "Coordinates of k are in the reciprocal axes of the conventional cell.", "The remaining notes are on the crystal's structure and ground state.", "r²SCAN+rVV10 puts Cu's and Ag's filled d levels too high, so such a compound's gap is typically 1 to 2 eV too narrow, and can close."], "structure": {"cell": {"a": 8.124, "c": 11.828}, "sites": [["Cs", "4d", 0, 0.5, 0.25], ["Cu", "2a", 0, 0, 0], ["Au", "2b", 0, 0, 0.5], ["I", "4e", 0, 0, 0.2093], ["I", "8h", 0.2663, 0.2663, 0]], "relaxed_in": "r²SCAN+rVV10", "starting_structure": "a calculated one, made by putting other elements into a structure from the Materials Project or the Crystallography Open Database and relaxing it with the learned potential PET-OMat"}, "values": {"refractive_index_at_long_wavelengths": 3.03, "electronic_permittivity": 9.49, "refractive_index_at_589_nm": 1.81, "refractive_index_at_589_nm_by_polarisation": {"across c": 1.5, "along c": 2.43}, "birefringence_at_long_wavelengths": 1.205, "birefringence_at_589_nm": 0.929, "abbe_number": null, "onset_of_direct_absorption_at_1_per_μm_eV": 1.08, "onset_above_band_gap_eV": 0.03, "onset_of_direct_absorption_at_10_per_μm_eV": 1.12, "direct_absorption_at_589_nm_per_μm": 37, "efficiency_of_an_ideal_solar_cell_0.5_μm_thick_by_direct_absorption_percent": 31.0}, "ground_state": {"method": "r²SCAN+rVV10", "program": "dft", "energy_above_hull_meV_per_atom": 0, "magnetic_order": "none"}, "notes_on_the_results": {"notes": ["Every transition is moved up by 0.41 eV, which makes the least direct gap 1.08 eV, as in HSE06. The band gap in HSE06 is 1.05 eV, and without phonons nothing is absorbed between the two.", "The transition across r²SCAN+rVV10's least direct gap, at a point near k = (0.45, 0, 0.05), is allowed: its Kane energy 2|p|²/m is 2.12 eV, as a mean over polarisations (3.2 across c and 0.00 along c).", "Some polarisation reaches 1 per μm at 1.08 eV, and at 1.45 eV all of them do, a spread of 0.37 eV. By axis, it is first reached at 1.08 eV across c and 1.45 eV along c.", "Up to 8 eV, the mean ε₂, smoothed by 0.1 eV, has peaks of 15 at 1.6 eV, 2.7 at 4.0 eV and 6.7 at 6.9 eV.", "Light of 589 nm lies above the direct gap, so the index there is the real part of a complex one, which we haven't tested and which can change fast with the wavelength. The mean index doesn't rise from 656 nm to 486, where it is 2.16 and 1.33, so it has no Abbe number.", "The mean indices, the absorption, its onsets and the efficiency are from n and k averaged over the three principal polarisations, whose permittivities are the eigenvalues of the complex tensor. The electronic permittivity is the mean of those eigenvalues in the static limit, and so needn't be the mean index squared. At 589 nm the three polarisations have indices of 1.50, 1.50 and 2.43, and coefficients 4πk/λ of 50, 50 and 10 per μm. Where the polarisations differ much, a real film or powder can be far from their mean, depending on its grains' size and orientation. Strong transitions at lower photon energies push at least one polarisation's ε₁ near or below zero there. Local fields and those transitions' lifetimes would move and weaken that resonance, so the values at this wavelength are only rough.", "Sunlight (AM1.5G) offers 45.8 mA/cm² above the band gap of 1.05 eV, of which a film 500 nm thick on a mirror, with no reflection at its front, absorbs 44.6. With only the radiative loss of a perfect absorber with that gap, a film's efficiency would be 31.0%.", "The onsets share the error of HSE06's gap. In our one test on a compound with trivalent Cu, Ag or Au, the mixed-valent AgO, HSE06's gap was a few tenths of an eV narrower than the measured one. But that measurement is probably of its wider, direct gap, so the test may show no error. HSE06 often overstates other metals' gaps between d levels."]}, "run_times": {"this_property": ["HSE06 single point with band energies (10 atoms, 75 k-points, bands at 5 k-points): 90 s on 16 vCPUs (Intel Xeon).", "HSE06 single point (10 atoms, 75 k-points): 24 s on 16 vCPUs (Intel Xeon).", "r²SCAN+rVV10 single point with independent-particle optics (10 atoms, 5×5×5 k-mesh, 145 bands, k·p interpolation between the k-points): 91 s on 4 vCPUs (Intel Xeon).", "r²SCAN+rVV10 single point with independent-particle optics (10 atoms, 5×5×5 k-mesh, 1 k-point for the optics, 18 empty bands): 53 s on 4 vCPUs (Intel Xeon).", "Together these used 40 vCPU-minutes."]}}